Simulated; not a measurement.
{"formula": "La8InAl7O24", "space_group": "Pm-3m", "property": "band gap", "method": {"name": "HSE06, without phonons or spin–orbit coupling, but for the values that name the coupling", "program": "dft", "known_error": "In our tests on crystals other than halides to which it gave 4 to 6 eV, HSE06 missed 14 measured band gaps by 0.4 eV on average, nearly always too narrow, and 28 edges of absorption by as much, either way."}, "notes": ["Whether the gap is direct is left open, since the calculated cell is nearly 8 copies of a smaller one, whose bands it folds together."], "values": {"band_gap_eV": 4.69, "gap_type": null, "least_direct_gap_eV": null, "band_gap_with_spin_orbit_eV": 4.69}, "structure": {"cell": {"a": 7.663}, "sites": [["La", "8g", 0.2528, 0.2528, 0.2528], ["In", "1a", 0, 0, 0], ["Al", "1b", 0.5, 0.5, 0.5], ["Al", "3c", 0, 0.5, 0.5], ["Al", "3d", 0.5, 0, 0], ["O", "6e", 0.2667, 0, 0], ["O", "6f", 0.2517, 0.5, 0.5], ["O", "12h", 0.2527, 0.5, 0]], "relaxed_in": "r²SCAN", "starting_structure": "a calculated one from the Materials Project"}, "ground_state": {"method": "r²SCAN", "program": "dft", "energy_above_hull_meV_per_atom": 47, "band_gap_eV": 3.84, "magnetic_order": "none"}, "notes_on_the_results": {"notes": ["Spin–orbit coupling doesn't change the gap in r²SCAN on this structure, and so is taken not to change HSE06's."]}, "run_times": {"this_property": ["HSE06 single point with band energies (40 atoms, 3×3×3 k-mesh, bands at 3 k-points): 54 s on 16 vCPUs (Intel Xeon).", "r²SCAN+SOC single point with band energies (40 atoms, 3×3×3 k-mesh, with a search for the band edges over many further k-points): 20 s on 16 vCPUs (AMD EPYC).", "Together these used 20 vCPU-minutes.", "Of these, the runs added for a study of the band edges with spin–orbit coupling (methods run: r²SCAN+SOC) used 5.3 vCPU-minutes.", "A calculation may also rest on runs that weren't added for it."]}}